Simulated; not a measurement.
{"formula": "Ti2CoPdCu2Al2", "space_group": "P-4m2", "property": "magnetocrystalline anisotropy and orbital moments", "method": {"name": "r²SCAN with spin–orbit coupling, in the projected form, by second variation, summed by tetrahedra", "program": "dft", "known_error": "On 20 ferromagnetic metals in our tests, given their measured structures and orders, it had the measured easy direction for 16 and the anisotropy constant within a factor of two for 10, but another order can reverse its sign. r²SCAN has no unique form for spins that can tilt. On 60 random magnets with small cells, in the DFT code but with smearing, older PAW data and coarser k-meshes, the spin–orbit part in its multicollinear form, which we trust less, differed from the projected form's by a median of 21%, and had the other sign for 6. In the projected form, second variation came within 10% of self-consistent runs for 56 of the 58 of those that had both."}, "notes": ["In the calculated order, spins are opposed in half of the Co–Co pairs at 4.23 Å and in all at 5.98 Å. The real crystal's pattern can be another.", "The anisotropy is for 0 K, and includes the dipolar energy. We haven't tested the orbital moments against measurements.", "The remaining notes are on the crystal's structure and ground state.", "r²SCAN puts the magnetic metals Cr, Fe and Co too low in energy beside many of their compounds, so one that has been made can seem unstable, most of all where that element is among its competing phases.", "r²SCAN can give a metal moments that are too large, or that the real one lacks, and can choose the wrong order."], "caution": "Some of these results are doubtful; see the notes after them.", "values": {"anisotropy_constant_MJ_per_m3": 0.011, "anisotropy_energy_meV_per_magnetic_atom": 0.0075, "easy_axis": "a", "hard_axis": "b", "direction_is_clear_of_the_k_point_error": true, "orbital_moments_μB": {"spins along a": {"Ti": 0.002, "Co": 0.051}, "spins along c": {"Ti": -0.002, "Co": 0.047}}}, "structure": {"cell": {"a": 4.23, "c": 6.082}, "sites": [["Ti", "2g", 0, 0.5, 0.2366], ["Co", "1a", 0, 0, 0], ["Pd", "1c", 0.5, 0.5, 0.5], ["Cu", "1b", 0.5, 0.5, 0], ["Cu", "1d", 0, 0, 0.5], ["Al", "2g", 0, 0.5, 0.7573]], "relaxed_in": "r²SCAN", "starting_structure": "a calculated one from the Open Quantum Materials Database"}, "ground_state": {"method": "r²SCAN", "program": "dft", "energy_above_hull_meV_per_atom": 19, "magnetic_order": "antiferromagnetic"}, "notes_on_the_results": {"notes": ["Spin–orbit coupling is added to the collinear state by second variation. In r²SCAN the spin moments within atomic spheres are Ti ±0.07 and 0.00; Co ±1.46 μB.", "The easiest direction is a. Spins along c cost 0.0075 meV per magnetic atom more, and along b, the hardest, 0.0078. The barrier between the first two is K = 0.0111 MJ/m³, to within about 0.0039 from the k-points and how they are summed. The order has less symmetry than the crystal, and this is for the domain whose spins are reversed by the shortest step along b and kept by that along a.", "In meV per magnetic atom, the energy along c less that along a is made of +0.0077 from spin–orbit coupling in second variation with smearing, −0.0028 from removing the smearing and +0.0026 from the dipolar fields between the atoms (without a sample's shape). Half the change in each element's spin–orbit energy is Ti +0.0034, Co +0.0157, Pd −0.0155, Cu +0.0048, Al −0.0003. That splits what two elements cause together equally between them, and would add up to the first part if second order were exact.", "Orbital moments are means over a site's atoms, projected on orthogonalised (Löwdin) atomic orbitals, in second variation, and positive where parallel to the atom's spin.", "The elements' parts nearly cancel, so second variation may be far off a self-consistent result.", "The dipolar part is summed over the spin density of the run without spin–orbit coupling. It leaves out each atom's field on itself, taking an atom to be all the points that lie nearest to it. With touching spheres as the atoms, it would be +0.0029 meV per magnetic atom, in place of +0.0026.", "In its projected form, r²SCAN sees the spin density only along the direction that is being tested, so a tilt of the spins away from that direction has no exchange field.", "The finest k-mesh has 1,800 points. The directions' energies are summed on it by tetrahedra, which have no smearing but converge more slowly with the k-mesh. The density, the spin and orbital moments and the elements' shares have a Gaussian smearing of 0.1 eV. The PAW data and the cutoff, of 561 eV, are the defaults of the DFT code."]}, "run_times": {"this_property": ["r²SCAN single point (16 atoms, 225 k-points, spin-polarised): 2.2 min on 8 vCPUs (Intel Xeon).", "NumPy and SciPy, dipolar sum over the spin density: 13 s on 8 vCPUs (Intel Xeon).", "r²SCAN single point with force-theorem magnetic anisotropy, continued from the converged state (16 atoms, 225 k-points, 1,800-point k-mesh for the non-self-consistent bands, spin-polarised): 18 min on 8 vCPUs (Intel Xeon).", "Together these used 2.7 vCPU-hours."]}}